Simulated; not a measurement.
{"formula": "CsRbFe2I8", "space_group": "C2/m", "property": "altermagnetism and spin splitting", "method": {"name": "r²SCAN+U+rVV10 (U = 2.5 eV on Fe)", "program": "dft", "known_error": "Its classing of a given order agreed with a second analysis for all 137 antiferromagnets in our tests, so it is as sure as the calculated order and structure."}, "notes": ["These values belong to the calculated collinear order, which may well not be the real one, and another order would have others.", "The values leave out spin–orbit coupling.", "The remaining notes are on the crystal's structure and ground state.", "In our tests on five chlorides and bromides, the gap in r²SCAN with a U was up to 1.5 eV too narrow.", "With spin–orbit coupling a gap in r²SCAN+U+rVV10 is usually too narrow, so it needn't be nearer the real one than the gap without.", "r²SCAN+U+rVV10 can choose the wrong magnetic order, or give one to a crystal that really has none."], "caution": "The crystal's structure or ground state is in some doubt; see the notes after the results.", "structure": {"cell": {"a": 14.133, "b": 8.015, "c": 11.746, "beta": 124.66}, "sites": [["Cs", "2a", 0, 0, 0], ["Rb", "2d", 0, 0.5, 0.5], ["Fe", "4i", 0.2311, 0, 0.7922], ["I", "4i", 0.0158, 0, 0.6866], ["I", "4i", 0.359, 0, 0.0568], ["I", "8j", 0.2296, 0.2499, 0.3117]], "relaxed_in": "r²SCAN+U+rVV10 (U = 2.5 eV on Fe)", "starting_structure": "a calculated one from the Alexandria database"}, "values": {"is_altermagnet": false, "largest_spin_moment_within_a_sphere_μB": 3.83}, "ground_state": {"method": "r²SCAN+U+rVV10", "program": "dft", "energy_above_hull_meV_per_atom": 66, "magnetic_order": "antiferromagnetic"}, "notes_on_the_results": {"notes": ["In the calculated order, spins are parallel out to 6.10 Å, and opposed in all of the Fe–Fe pairs at 6.23 Å and in all at 6.28 Å. The real crystal's pattern can be another.", "It isn't an altermagnet, since a translation takes one spin's atoms to the other's, which makes the two spins' bands the same at every k-point. None of the orders that were searched is one.", "The remaining notes are on the crystal's structure and ground state.", "The crystal's relaxation began in space group P-3m1 with 12 atoms in the primitive cell, and didn't keep that symmetry.", "The ground state's band edges weren't searched for again with spin–orbit coupling, so its gap with that may be too wide."]}}